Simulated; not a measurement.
{"formula": "Mo2O4(P2O7)", "space_group": "Pnma", "property": "point defect", "of": {"defect": "F on O's site", "site": ["O", "4c", 0.046, 0.25, 0.0758]}, "method": {"name": "r²SCAN supercell at one k-point, searched from several starting structures in PBEsol, corrected for its size, and set against HSE06's band edges", "program": "VASP 6.6.1, with our DFT code for the band edges and the permittivity, our DFT code for the search for higher spins, and pydefect 0.10.1 for the correction"}, "notes": ["Only the nearest neighbours are listed, so longer bonds may be left out. In such a compound of Mo, HSE06's gap may be too wide as well as too narrow, and the levels' depths err with it. The edges' error also passes into the formation energies of charged states, and of those with a shallow or localised carrier.", "The remaining notes are on the crystal's structure and ground state.", "A real form can lie above another if it is made at high pressure or temperature. DFT can also misrank two forms, as r²SCAN puts rutile above anatase, and hcp Co above bcc.", "In a wide-gap oxide of Ti, V, Nb, Ta, Mo or W, the gap in r²SCAN is typically 0 to 15% below the measured edge of absorption, by our tests."], "caution": "Some of these results are doubtful; see the notes after them.", "structure": {"cell": {"a": 12.681, "b": 6.315, "c": 10.621}, "sites": [["Mo", "4c", -0.0005, 0.25, 0.2231], ["Mo", "4c", 0.2498, 0.25, 0.4778], ["P", "4c", 0.0306, 0.25, 0.6883], ["P", "4c", 0.3436, 0.25, 0.9861], ["O", "4c", 0.046, 0.25, 0.0758], ["O", "4c", 0.107, 0.25, 0.5806], ["O", "4c", 0.112, 0.25, 0.3145], ["O", "4c", 0.3299, 0.25, 0.6019], ["O", "4c", 0.3363, 0.25, 0.3516], ["O", "4c", 0.4101, 0.25, 0.1006], ["O", "4c", 0.414, 0.25, 0.8633], ["O", "8d", 0.037, 0.0547, 0.7719], ["O", "8d", 0.2265, 0.5558, 0.4703]], "relaxed_in": "r²SCAN", "starting_structure": "a measured one from the Crystallography Open Database"}, "values": {"host_band_gap_eV": 4.22, "stable_charges": null, "transition_levels": [{"charges": "+1/0", "above_valence_band_eV": 2.77, "below_conduction_band_eV": 1.44}], "formation_energy_with_fermi_level_at_valence_band_top_eV": {"+1": -2.3, "0": 0.47}, "formation_energy_with_fermi_level_in_mid_gap_eV": -0.19, "growth_for_these_energies": {"favours_the_defect": "most", "chemical_potentials_from_elements_at_0_K_eV": {"F": -2.42, "O": -1.1}, "in_equilibrium_with": ["solid MoO₂F₂ from Alexandria", "solid Mo₃O₆(P₂O₇) (structure by analogy)", "solid Mo₂O₂(PO₄)(P₂O₇) from the Materials Project"]}, "unpaired_electrons": {"+1": 0, "0": 1}, "capture_of_a_carrier": {"charge_before": 0, "captures": "hole", "zero_phonon_line_eV": 2.77, "relaxation_energy_eV": null, "mean_phonon_energy_meV": null, "huang_rhys_factor": null, "classical_barrier_to_nonradiative_capture_eV": null, "emission_peak_if_radiative_eV": null, "emission_width_at_300_K_eV": null}}, "ground_state": {"method": "r²SCAN", "program": "our DFT code", "energy_above_hull_meV_per_atom": 17, "magnetic_order": "none"}, "notes_on_the_results": {"notes": ["Charges from +1 to −1 were calculated, in a supercell of 120 atoms whose images lie 12.4 Å apart. There, at one mean-value k-point, away from Γ, VASP relaxed eleven defect structures with PBEsol, and then, with r²SCAN, the best at each charge that the defect held. A relaxation stops, often at its first step in the second functional, once it is predicted to gain under 4 meV more in the first or 8 meV in the second, and that gain is counted. One that runs out of steps may have up to 50 meV left. The size correction (after Kumagai and Oba) uses a static permittivity of 5.9 to 10.5 by axis. Of three sites it is on the one that is lowest at a charge of +1, by 1.13 and 1.91 eV in PBEsol. Its other charges were started only there, and on another site its levels may differ. Of the nine sites that O has, only three were calculated.", "Aligned by the mean electrostatic potential, HSE06's valence-band top lies 0.76 eV below r²SCAN's, and its conduction-band bottom 0.35 eV above r²SCAN's, whose gap is 3.10 eV with the supercell's settings. Unless it is said below, a deep level stays put while those edges move, so its depth changes by that edge's shift.", "At a charge of +1, it has 1 Mo at 1.83 Å, where O had 1 Mo at 1.67 Å. At a charge of 0, with one unpaired electron and 80% of the atoms' spin on one Mo, it has 1 Mo at 1.89 Å, where O had 1 Mo at 1.67 Å.", "Where a closed shell's last filled and first empty orbitals lay close in energy and were at least partly localised, our DFT code relaxed it in r²SCAN both without spin and as a triplet. For the charge of −1, where they lay 0.03 eV apart, the triplet puts an electron into the conduction band, and so isn't counted as a state of the defect; its total energy is 0.43 eV lower than the closed shell's. With the true, wider gap the defect might hold such a triplet, so the spin at −1 is unsure in r²SCAN. No state with opposed spins and no net moment was sought.", "For the charge of −1 the higher spin is passed over only for how its spread carriers are counted. With the true, wider gap the defect might hold them otherwise than in r²SCAN, and that spin might then be the lower. So the energy at a charge of −1 turns on that, and isn't settled. That leaves the list of stable charges unsettled.", "At a charge of 0 the defect can capture a hole from the valence-band top, which frees 2.77 eV. The energy that the atoms then give to phonons is too sensitive to the small forces that were left on the initial structure, so it isn't given, and nor is what follows from it. Any error in HSE06's gap passes into these energies. The hole is taken from its band's edge, though by this method it first traps itself in this crystal, by 0.82 eV, which would lower the zero-phonon line by as much.", "At a charge of −1 the extra electrons spread widely from each of the search's usual starting structures that settled in PBEsol, whose conduction band lies too low. So three distorted starting structures were relaxed again at a k-point where that band lies 0.06 eV higher. None gave a settled structure with those electrons localised in the gap. A DX centre isn't ruled out.", "This method gives each carrier all of its band edge's move from r²SCAN to HSE06, or none of it, though a carrier may really take a part. Carriers in a wide orbital are given all of it, which raises the calculated state by 0.7 eV at a charge of −1, and may be too much. So the energy at a charge of −1 turns on that, and isn't settled.", "These numbers aren't settled, and are only for information. The charges that came out stable are +1 and 0. With the Fermi level at the valence-band top, the formation energy came out at 5.58 eV at a charge of −1.", "F₂ and O₂ are taken as no richer than at 1000 K and 1 bar, and all else is at 0 K. With the Fermi level less than 2.30 eV above the valence-band top its energy is below zero, so it would form until it had pushed the Fermi level back.", "The remaining notes are on the crystal's structure and ground state.", "The crystal lies 17 meV per atom above another structure of this formula, one built by analogy with a form of W₂P₂O₁₁, in space group Pnma too but with its atoms arranged differently."], "on_the_method": {"known_error": "Twenty donors' levels were 0.15 eV from measured ones on average, but the seven deeper than 0.1 eV were 0.4 off and the worst 1.4; formation energies were 0.5 eV off for Schottky and Frenkel pairs, nearly all in halides, and a like calculation of neutral oxygen vacancies was 0.8 eV off."}}, "run_times": {"this_property": ["Our DFT code, r²SCAN single point (60 atoms, 12 k-points): 30 s on 4 vCPUs (AMD EPYC).", "Our DFT code, HSE06 single point with band energies (60 atoms, 12 k-points, bands at 2 k-points): 5.6 min on 32 vCPUs (AMD EPYC).", "Our DFT code, r²SCAN single point with band energies (60 atoms, 45 k-points, bands at 4 k-points): 19 s on 16 vCPUs (AMD EPYC).", "Our DFT code, r²SCAN DFPT Γ-point phonons, permittivity and Born charges with their ground state (60 atoms, 12 k-points, further k-points of its own for the field's response): 3.7 min on 16 vCPUs (AMD EPYC).", "pydefect, finite-size charge corrections, 14 runs: 2 to 4 s each on 4 vCPUs (AMD EPYC), summing to 41 s.", "Our DFT code, r²SCAN relaxation of a supercell's atoms, to compare its spins (120 atoms, 1 k-point, 3 steps): 2.7 min on 4 vCPUs (Intel Xeon).", "Our DFT code, r²SCAN relaxation of a supercell's atoms, to compare its spins (120 atoms, 1 k-point, spin-polarised, 3 steps): 5.2 min on 16 vCPUs (Intel Xeon).", "Its runs, timed or not, include those on the perfect crystal, and any on an element, but not those behind its hull of competing phases."]}}